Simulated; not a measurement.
{"formula": "RbUO3", "space_group": "Pm-3m", "property": "band gap", "method": {"name": "HSE06, without phonons or spin–orbit coupling", "program": "dft", "known_error": "We have no test on such magnets, and in our tests on four magnetic dioxides of actinides HSE06 missed the measured gap by 0.3 eV on average."}, "notes": ["Whether the gap is direct is judged in the zone of the magnetic cell, which is twice as large as the crystal's primitive cell and folds its bands.", "Spin–orbit coupling, which is left out, splits a partly filled f shell, and may change this gap markedly.", "The remaining notes are on the crystal's structure and ground state.", "The ground state's moments on uranium are the spins alone, without the orbital moments that spin–orbit coupling brings. The real moments on uranium, and their order, may be quite different, or they may vanish.", "r²SCAN+U can choose the wrong magnetic order, or give one to a crystal that really has none."], "structure": {"cell": {"a": 4.336}, "sites": [["Rb", "1a", 0, 0, 0], ["U", "1b", 0.5, 0.5, 0.5], ["O", "3c", 0, 0.5, 0.5]], "relaxed_in": "r²SCAN+U (U = 1 eV on uranium)", "starting_structure": "a measured one from the Crystallography Open Database"}, "values": {"band_gap_eV": 3.74, "gap_type": "indirect, but nearly direct", "least_direct_gap_eV": 3.76, "band_gap_with_spin_orbit_eV": null, "sizes_of_the_largest_moments_within_atomic_spheres_μB": {"U": 0.91}}, "measured": ["Measured: ordered moment 0.2 μB (for U, roughly, at a low temperature, by neutron diffraction, on a powder).", "Measured: ordered moment 0.2 μB (for U, low-temperature neutron powder diffraction)."], "ground_state": {"method": "r²SCAN+U", "program": "dft", "energy_above_hull_meV_per_atom": 0, "band_gap_eV": 2.42, "band_gap_with_spin_orbit_eV": 2.0, "magnetic_order": "antiferromagnetic"}, "notes_on_the_results": {"notes": ["HSE06 with spin–orbit coupling isn't set up here for magnets. The change that the coupling makes in r²SCAN+U would leave a gap of 3.31 eV, but what it does to this partly filled shell there needn't hold in HSE06."]}, "run_times": {"this_property": ["HSE06 single point, 2 runs (10 atoms, 4×4×4 k-mesh, spin-polarised): 27 to 30 s each on 16 vCPUs (AMD EPYC).", "PBEsol+U single point, 2 runs (10 atoms, 16 k-points, spin-polarised): 4 to 5 s each on 4 vCPUs (AMD EPYC).", "PBEsol+U search for the lowest filling of the orbitals (10 atoms, 16 k-points, spin-polarised, light settings): 4 s on 4 vCPUs (AMD EPYC).", "Together these used 16 vCPU-minutes."]}}